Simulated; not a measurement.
{"formula": "ZrOSCl6", "space_group": "P2_1/c", "property": "phonon spectrum", "method": {"name": "harmonic phonons by finite displacements in r²SCAN+rVV10", "program": "Our DFT code for the forces and phonopy 4.13 for the interpolation, with our own scripts for the force constants and sums", "known_error": "In our tests of r²SCAN, 11 of 136 crystals with a measured structure had an imaginary mode, and in 7 crystals whose lowest mode was at 20i to 73i cm⁻¹, VASP's lay within 9 cm⁻¹ of it."}, "notes": ["The LO–TO splitting is from Born charges and ε∞ found by perturbation theory in our DFT code with r²SCAN.", "The optical frequencies at Γ are without the shift of the longitudinal modes.", "The zone's boundary is listed only where a wave doubles the cell.", "The low modes, which move whole molecules or free atoms against one another, weren't tested against measurement.", "A negative frequency is an imaginary one.", "Wavevectors q are in the reciprocal axes of the conventional cell.", "The remaining notes are on the crystal's structure and ground state.", "A real form can lie above another if it is made at high pressure or temperature. DFT can also misrank two forms, as r²SCAN puts rutile above anatase, and hcp Co above bcc.", "Another structure of this formula may hold other molecules, as an isomer does, and then isn't a form of the same compound.", "In a crystal of molecules, the gap in r²SCAN+rVV10 was typically 35 to 45% narrower than by G₀W₀ in our tests."], "caution": "Some of these results are doubtful; see the notes after them.", "structure": {"cell": {"a": 7.037, "b": 23.563, "c": 6.645, "beta": 115.11}, "sites": [["Zr", "4e", 0.1588, 0.0703, 0.0027], ["O", "4e", 0.1727, 0.5952, 0.7372], ["S", "4e", 0.3394, 0.6297, 0.9042], ["Cl", "4e", 0.0396, 0.5243, 0.2874], ["Cl", "4e", 0.1769, 0.1575, 0.1892], ["Cl", "4e", 0.2236, 0.6561, 0.1254], ["Cl", "4e", 0.2752, 0.1033, 0.7386], ["Cl", "4e", 0.3314, 0.7067, 0.753], ["Cl", "4e", 0.477, 0.0299, 0.256]], "relaxed_in": "r²SCAN+rVV10", "starting_structure": "a measured one from the Crystallography Open Database"}, "values": {"has_imaginary_modes": null, "highest_frequency_cm-1": 1157, "optical_frequencies_at_gamma_cm-1": [-9, 10, 25, 32, 32, 36, 38, 39, 40, 42, 46, 54, 61, 62, 63, 64, 65, 65, 72, 74, 76, 79, 79, 80, 80, 82, 83, 86, 86, 91, 91, 96, 98, 98, 99, 108, 108, 109, 111, 112, 112, 119, 120, 125, 126, 131, 131, 132, 133, 134, 135, 148, 148, 151, 153, 153, 155, 202, 202, 203, 204, 220, 224, 224, 224, 226, 226, 233, 233, 270, 277, 279, 279, 306, 306, 307, 307, 344, 344, 350, 351, 355, 358, 358, 359, 361, 369, 370, 370, 370, 375, 376, 376, 440, 441, 447, 454, 478, 490, 490, 490, 1123, 1136, 1137, 1137], "highest_longitudinal_frequency_at_gamma_cm-1": 1157, "frequencies_at_zone_boundary_cm-1": {"q = (0, 1/2, 0)": [-6, -6, 7, 7, 16, 16, 32, 32, 36, 36, 40, 40, 45, 45, 57, 57, 62, 62, 65, 65, 69, 69, 76, 76, 79, 79, 80, 80, 84, 84, 85, 85, 92, 92, 97, 97, 99, 99, 108, 108, 110, 110, 112, 112, 120, 120, 126, 126, 131, 131, 133, 133, 135, 135, 148, 148, 153, 153, 154, 154, 202, 202, 204, 204, 224, 224, 224, 224, 226, 226, 233, 233, 277, 277, 279, 279, 306, 306, 307, 307, 344, 344, 351, 351, 358, 358, 359, 359, 369, 369, 370, 370, 376, 376, 376, 376, 441, 441, 454, 454, 490, 490, 490, 490, 1136, 1136, 1137, 1137], "q = (0, 0, 1/2)": [21, 21, 27, 27, 32, 32, 37, 37, 43, 43, 46, 46, 50, 50, 54, 54, 59, 59, 63, 63, 68, 68, 73, 73, 77, 77, 82, 82, 85, 85, 87, 87, 93, 93, 100, 100, 104, 104, 106, 106, 109, 109, 114, 114, 120, 120, 129, 129, 132, 132, 133, 133, 139, 139, 140, 140, 150, 150, 152, 152, 200, 200, 201, 201, 219, 219, 223, 223, 224, 224, 238, 238, 263, 263, 276, 276, 306, 306, 306, 306, 349, 349, 352, 352, 358, 358, 358, 358, 367, 367, 373, 373, 375, 375, 386, 386, 457, 457, 459, 459, 481, 481, 485, 485, 1132, 1132, 1143, 1143], "q = (0, 1/2, 1/2)": [21, 21, 27, 27, 32, 32, 39, 39, 42, 42, 46, 46, 51, 51, 53, 53, 59, 59, 64, 64, 68, 68, 75, 75, 75, 75, 82, 82, 85, 85, 87, 87, 92, 92, 100, 100, 104, 104, 105, 105, 109, 109, 114, 114, 120, 120, 129, 129, 132, 132, 133, 133, 139, 139, 140, 140, 150, 150, 152, 152, 200, 200, 201, 201, 219, 219, 223, 223, 224, 224, 238, 238, 263, 263, 276, 276, 306, 306, 306, 306, 349, 349, 351, 351, 358, 358, 358, 358, 368, 368, 373, 373, 375, 375, 386, 386, 458, 458, 458, 458, 481, 481, 485, 485, 1132, 1132, 1143, 1143], "q = (1/2, 0, 1/2)": [25, 25, 36, 36, 39, 39, 41, 41, 42, 42, 48, 48, 57, 57, 60, 60, 62, 62, 65, 65, 68, 68, 75, 75, 76, 76, 80, 80, 83, 83, 86, 86, 89, 89, 93, 93, 95, 95, 106, 106, 111, 111, 114, 114, 119, 119, 127, 127, 131, 131, 134, 134, 134, 134, 139, 139, 148, 148, 151, 151, 202, 202, 202, 202, 220, 220, 223, 223, 225, 225, 239, 239, 268, 268, 277, 277, 306, 306, 306, 306, 346, 346, 351, 351, 352, 352, 355, 355, 370, 370, 371, 371, 373, 373, 376, 376, 458, 458, 461, 461, 483, 483, 485, 485, 1128, 1128, 1133, 1133], "q = (1/2, 1/2, 1/2)": [25, 25, 36, 36, 39, 39, 39, 39, 44, 44, 48, 48, 57, 57, 60, 60, 61, 61, 65, 65, 68, 68, 76, 76, 76, 76, 81, 81, 83, 83, 87, 87, 88, 88, 94, 94, 94, 94, 106, 106, 111, 111, 114, 114, 119, 119, 127, 127, 131, 131, 134, 134, 134, 134, 139, 139, 148, 148, 151, 151, 202, 202, 202, 202, 220, 220, 223, 223, 225, 225, 239, 239, 268, 268, 277, 277, 306, 306, 306, 306, 346, 346, 351, 351, 352, 352, 355, 355, 370, 370, 371, 371, 373, 373, 376, 376, 459, 459, 460, 460, 483, 483, 485, 485, 1128, 1128, 1133, 1133], "q = (1/2, 0, 0)": [29, 34, 35, 35, 35, 36, 36, 37, 39, 45, 46, 46, 49, 50, 55, 57, 60, 64, 68, 69, 70, 70, 73, 76, 76, 79, 80, 81, 83, 85, 86, 88, 94, 95, 99, 100, 105, 105, 106, 106, 111, 112, 114, 114, 116, 117, 127, 129, 129, 129, 136, 137, 138, 138, 141, 141, 146, 147, 151, 151, 200, 201, 202, 202, 219, 222, 222, 223, 225, 227, 233, 233, 273, 277, 281, 281, 306, 306, 307, 308, 345, 346, 351, 352, 353, 353, 354, 355, 362, 364, 367, 367, 379, 380, 382, 385, 441, 442, 450, 451, 481, 487, 488, 493, 1129, 1136, 1140, 1146], "q = (1/2, 1/2, 0)": [32, 32, 35, 35, 36, 36, 37, 37, 42, 42, 46, 46, 48, 48, 57, 57, 61, 61, 69, 69, 70, 70, 74, 74, 78, 78, 81, 81, 85, 85, 86, 86, 95, 95, 99, 99, 105, 105, 106, 106, 110, 110, 115, 115, 116, 116, 128, 128, 129, 129, 137, 137, 138, 138, 141, 141, 146, 146, 151, 151, 200, 200, 202, 202, 220, 220, 223, 223, 226, 226, 233, 233, 275, 275, 281, 281, 306, 306, 308, 308, 346, 346, 352, 352, 353, 353, 354, 354, 363, 363, 367, 367, 380, 380, 384, 384, 441, 441, 451, 451, 483, 483, 491, 491, 1131, 1131, 1144, 1144]}, "dispersion_cm-1": {"(ζ, 0, 0)": {"ζ = 0": [-9, 0, 0, 0, 10, 25, 32, 32, 36, 38, 39, 40, 42, 46, 54, 61, 62, "…", 494, 1123, 1136, 1137, 1152], "ζ = 1/4*": [9, 21, 22, 23, 28, 33, 36, 37, 40, 40, 42, 43, 47, 53, 53, "…", 493, 1126, 1137, 1138, 1149], "ζ = 1/2": [29, 34, 35, 35, 35, 36, 36, 37, 39, 45, 46, 46, 49, 50, 55, "…", 493, 1129, 1136, 1140, 1146]}, "(0, ζ, 0)": {"ζ = 0": [-9, 0, 0, 0, 10, 25, 32, 32, 36, 38, 39, 40, 42, 46, 54, 61, 62, "…", 490, 1136, 1136, 1137, 1137], "ζ = 1/4*": [-8, -3, 4, 8, 9, 22, 32, 32, 36, 37, 40, 40, 43, 46, 55, "…", 490, 490, 1136, 1136, 1137, 1137], "ζ = 1/2": [-6, -6, 7, 7, 16, 16, 32, 32, 37, 37, 40, 40, 45, 45, 57, 57, 62, 62, 65, 65, 69, 69, 76, 76, 79, 79, 79, 79, 84, 84, "…", 454, 454, 490, 490, 490, 490, 1136, 1136, 1137, 1137]}, "(0, 0, ζ)": {"ζ = 0": [-9, 0, 0, 0, 10, 25, 32, 32, 36, 38, 39, 40, 42, 46, 54, 61, 62, "…", 491, 1123, 1136, 1137, 1151], "ζ = 1/4*": [13, 19, 19, 19, 29, 30, 33, 35, 40, 42, 44, 46, 46, 51, 54, "…", 488, 1127, 1135, 1140, 1147], "ζ = 1/2": [21, 21, 27, 27, 32, 32, 37, 37, 43, 43, 46, 46, 50, 50, 54, 54, 59, 59, 63, 63, 68, 68, 73, 73, 77, 77, 82, 82, 85, 85, "…", 459, 459, 481, 481, 485, 485, 1132, 1132, 1143, 1143]}}, "density_of_states": {"bin_width_cm-1": 100, "percent_of_modes": [34, 22, 15, 19, 7, 0, 0, 0, 0, 0, 0, 4], "percent_imaginary": 0.1}, "mean_frequency_cm-1": null, "zero_point_energy_meV_per_atom": null, "vibrational_entropy_J_per_K_mol_atoms": null, "isochoric_heat_capacity_J_per_K_mol_atoms": null}, "ground_state": {"method": "r²SCAN+rVV10", "program": "our DFT code", "energy_above_hull_meV_per_atom": 14, "magnetic_order": "none"}, "notes_on_the_results": {"notes": ["The force constants are from frozen waves at 8 distinct wavevectors, on a superlattice that is at least 13 Å across. One more wave was calculated, where the interpolation was imaginary.", "It isn't settled whether any mode is imaginary. The lowest calculated mode is 9i cm⁻¹ at Γ. That mode's stiffness is within the calculation's noise of zero. It has 60% of its kinetic energy on Cl and 26% on Zr, and moves the atoms mostly along a.", "The sums over the modes don't count as values, since they need every mode to be real, which is in doubt. With every imaginary mode taken as a real one of the same size, the sums over the zone give a mean frequency of 225 cm⁻¹, a zero-point energy of 41.8 meV per atom, and at 298 K an entropy of 34.6 and a heat capacity of 21.9 J/(K·mol of atoms). The lowest gap in the spectrum runs from 155 to 200 cm⁻¹.", "The dispersion's lines are in the reciprocal axes of the conventional cell, and run from Γ up to the wave that doubles the primitive cell. A point with * is interpolated, which is least sure for the lowest branches, and can make a real mode imaginary. At ζ = 0 the longitudinal modes have their shift for that direction. Here the interpolation may well make the lowest modes too soft. Only the lowest and the highest modes are listed, and … stands for the rest.", "The remaining notes are on the crystal's structure and ground state.", "The crystal's relaxation moved far from the starting structure.", "Its cell's b ends 9% longer than in the measured structure from which it began, which is beyond the usual error.", "The crystal lies 14 meV per atom above another structure of this formula, one from the Materials Project in space group P2_1/c too but with its atoms arranged differently."]}, "run_times": {"this_property": ["Our DFT code, r²SCAN+rVV10 single point, 304 runs: from 18 s (36 atoms, 24 k-points) to 4.1 min (108 atoms, 12 k-points) on 16 vCPUs, summing to 5.7 h.", "Our DFT code, r²SCAN DFPT permittivity and Born charges with their ground state (36 atoms, 12 k-points, further k-points of its own for the field's response): 47 s on 16 vCPUs (Intel Xeon).", "phonopy, phonon spectrum and thermal properties from given force constants (36 atoms): 22 s on 4 vCPUs (Intel Xeon).", "phonopy, phonon density of states from given force constants (36 atoms): 3 s on 4 vCPUs (Intel Xeon).", "phonopy, phonon dispersion from given force constants (36 atoms): 3 s on 4 vCPUs (Intel Xeon).", "Together these used 91 vCPU-hours."]}}